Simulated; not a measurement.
{"formula": "Bi4In2S9", "space_group": "P-3c1", "property": "point defect", "of": {"defect": "N on S's site", "site": ["S", "12g", 0.0316, 0.348, 0.9142]}, "method": {"name": "HSE06 supercell at one k-point, with the atoms held where r²SCAN+rVV10 left them after a search in PBEsol, and corrected for its size", "program": "VASP 6.6.1, with our DFT code for the band gap and the permittivities, and pydefect 0.10.1 for the correction"}, "notes": ["Charges from +1 to −1 were calculated, in a supercell of 90 atoms whose images lie 11.9 Å apart. There, at one mean-value k-point, away from Γ, VASP relaxed eleven defect structures with PBEsol, and then, with r²SCAN+rVV10, the best at each charge that the defect held. A relaxation stops, often at its first step in the second functional, once it is predicted to gain under 4 meV more in the first or 8 meV in the second, and that gain is counted. One that runs out of steps may have up to 50 meV left. The size correction (after Kumagai and Oba) uses a static permittivity of 36 to 42 by axis. Of two sites it is on the one that is lowest at a charge of −1, by 0.00 eV in PBEsol. Its other charges were started only there, and on another site its levels may differ.", "Only the nearest neighbours are listed, so longer bonds may be left out.", "The remaining notes are on the crystal's structure and ground state.", "The ground state's band edges weren't searched for again with spin–orbit coupling, so its gap with that may be too wide. The ground state's two gaps alone don't show whether spin–orbit coupling has inverted the bands.", "Without spin–orbit coupling, the gap in r²SCAN+rVV10 of a compound of Pb, Bi or Po can be far wider than the real one, as it is in PbTe and Bi₂Te₃.", "With spin–orbit coupling a gap in r²SCAN+rVV10 is usually too narrow, unless the bands are inverted, so it needn't be nearer the real one than the gap without."], "structure": {"cell": {"a": 6.896, "c": 18.559}, "sites": [["Bi", "4d", "1/3", "2/3", 0.02], ["Bi", "4d", "1/3", "2/3", 0.3137], ["In", "4c", 0, 0, 0.1509], ["S", "6f", 0.2833, 0, 0.25], ["S", "12g", 0.0316, 0.348, 0.9142]], "relaxed_in": "r²SCAN+rVV10", "starting_structure": "a calculated one from the Alexandria database"}, "values": {"host_band_gap_eV": 1.26, "stable_charges": [1, -1], "transition_levels": [{"charges": "+1/-1", "above_valence_band_eV": 0.34, "below_conduction_band_eV": 0.92}]}, "ground_state": {"method": "r²SCAN+rVV10", "program": "our DFT code", "energy_above_hull_meV_per_atom": 69, "magnetic_order": "none"}, "notes_on_the_results": {"notes": ["VASP then ran HSE06 on three of the defect's structures and on the perfect cell, with the atoms held. Those are the states that were stable in r²SCAN or might become so, and the hybrid hasn't tested any other charge. The valence-band top is the perfect cell's highest level, moved by r²SCAN's step from its k-point to the true top, and the gap of 1.3 eV is HSE06's by our DFT code. These values leave out spin–orbit coupling, which narrows the ground state's gap by 0.34 eV.", "As the Fermi level rises through the gap, the defect's charge goes from +1 to −1. (+1/−1) lies 0.34 eV above the valence-band top and 0.92 eV below the conduction-band bottom. It takes more than one electron at once (negative U), and there the charge 0 lies 0.33 eV higher by a hydrogen-like estimate.", "Counting from the valence-band top, the study from r²SCAN+rVV10's energies, in the same gap, has (+1/−1) at 0.11 eV.", "At a charge of −1, it has 1 In at 2.23 Å and 3 Bi at 2.28 to 2.46 Å, where S had 1 In at 2.60 Å and 3 Bi at 2.75 to 2.90 Å, and lies 0.3 Å off the site. At a charge of +1, it has 1 S at 1.78 Å and 3 Bi at 2.31 to 2.45 Å, where S had 1 In at 2.60 Å and 3 Bi at 2.75 to 2.90 Å (of which 1 In is now 4.58 Å away), and lies 1.6 Å off the site."], "on_the_method": {"known_error": "Only two deep acceptors' levels were checked, which were 0.06 and 0.13 eV deeper than measured."}}, "run_times": {"this_property": ["Our DFT code, r²SCAN single point (30 atoms, 36 k-points): 43 s on 4 vCPUs (Intel Xeon Platinum 8259CL).", "Our DFT code, r²SCAN single point (30 atoms, 72 k-points): 13 s on 16 vCPUs (AMD EPYC).", "Our DFT code, r²SCAN single point with band energies, 2 runs (30 atoms, 36 k-points): 11 s (bands at 4 k-points) and 26 s (bands at 48 k-points) on 16 vCPUs (AMD EPYC).", "Our DFT code, HSE06 single point (30 atoms, 36 k-points): 3.1 min on 32 vCPUs (AMD EPYC).", "Our DFT code, r²SCAN single point with band energies (30 atoms, 36 k-points, bands at 4 k-points): 18 s on 4 vCPUs (AMD EPYC 9R45).", "Our DFT code, r²SCAN DFPT Γ-point phonons, permittivity and Born charges with their ground state (30 atoms, 36 k-points, further k-points of its own for the field's response): 11 s on one H100 GPU.", "pydefect, finite-size charge corrections, 19 runs: 2 to 5 s each on 4 vCPUs, summing to 56 s.", "Its runs, timed or not, include those on the perfect crystal, and the semilocal search for the defect's structures."]}}